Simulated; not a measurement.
{"formula": "Ca2Ge", "space_group": "Pnma", "property": "relaxed structure and ground state", "method": {"name": "rVV10", "program": "VASP 6.6.1", "in_general": "The crystal is relaxed with density functional theory in VASP, a plane-wave PAW code, using rVV10, a nonlocal van der Waals functional, with spin. DFT starts from a learned potential's guess (PET-MAD or PET-OMat) where that lies near the starting structure, and from the starting structure too where the guess goes far. A few collinear magnetic orders are tried wherever a moment survives, and the relaxation keeps the starting symmetry unless such an order lowers it. All this is at 0 K, for perfectly ordered crystals, without zero-point energy, spin–orbit coupling or a Hubbard U. VASP gives the energies, forces and stresses, and our own optimiser moves the atoms and the cell, with the stress corrected for the finite cutoff.", "caveats": ["This is the usual orthorhombic Ca₂Ge. A hexagonal structure has also been reported, whose bonds are implausible."]}, "values": {"volume_Å3_per_atom": 27.97, "density_g_per_cm3": 3.02, "formation_energy_eV_per_atom": -0.633, "band_gap_eV": 0.28, "least_direct_gap_eV": 0.28, "magnetic_order": "none"}, "structure": {"cell": {"a": 7.642, "b": 4.855, "c": 9.046}, "sites": [["Ca", "4c", 0.0194, 0.25, 0.1783], ["Ca", "4c", 0.1538, 0.25, 0.5747], ["Ge", "4c", 0.2522, 0.25, 0.8958]], "relaxed_in": "rVV10", "starting_structure": "a calculated one from the Materials Project", "before_relaxation": {"space_group": "Pnma", "cell": {"a": 7.649, "b": 4.851, "c": 9.014}, "sites": [["Ca", "4c", 0.0182, 0.25, 0.1783], ["Ca", "4c", 0.1544, 0.25, 0.5762], ["Ge", "4c", 0.2535, 0.25, 0.8978]]}}, "notes_on_the_results": {"notes": ["Relaxed Ca₂Ge: space group Pnma, 12 atoms in the primitive cell, 27.97 Å³ per atom, 3.02 g/cm³", "Neighbours: Ca1 has 5 Ge (1 at 3.11, 2 at 3.26 and 2 at 3.58 Å) and 10 Ca at 3.55 to 4.05 Å. Ca2 has 4 Ge (3 at 3.00 and 1 at 3.08 Å) and 8 Ca at 3.55 to 3.73 Å. Ge has 9 Ca at 3.00 to 3.58 Å.", "Formation energy: −0.633 eV per atom, from fcc Ca (space group Fm-3m) and Ge (space group Fd-3m).", "Magnetism: no moments survive from a start with parallel spins.", "Band gap (rVV10): 0.28 eV, direct, at Γ."]}, "run_times": {"this_calculation": ["VASP, rVV10 single point, 2 runs (12 atoms): 72 s (16 k-points, spin-polarised, light settings) and 2.0 min (60 k-points) on 16 vCPUs.", "The learned potential PET-OMat, finite-difference Hessian to precondition DFT's relaxation (12 atoms): 8 s on 4 vCPUs (Intel Xeon).", "VASP, rVV10 relaxation (12 atoms, 45 k-points, 4 steps): 3.6 min on 16 vCPUs (Intel Xeon).", "VASP, rVV10 single point with band energies (12 atoms, 60 k-points, bands at 91 k-points): 4.7 min on 16 vCPUs (Intel Xeon).", "Together these used 3.1 vCPU-hours."]}}